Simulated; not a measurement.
{"formula": "Ba3In2Ge3", "space_group": "Cmcm", "property": "electric field gradients and quadrupole couplings", "method": {"name": "r²SCAN", "program": "dft", "known_error": "In our tests on 74 crystals, 83 quadrupole couplings of various elements lay typically 10% from the measured ones, and within 25% four times in five, though small ones can be far off."}, "notes": ["The gradients are for atoms at rest. Vzz is the tensor's principal value of largest size. A coupling is the size of eQVzz/h, for the isotope's tabulated quadrupole moment Q (Stone, IAEA, INDC(NDS)-0833, 2021). A site's number counts its element's sites in the structure's order.", "Spin–orbit coupling is left out, which can move the gradients at and beside In. In our tests it moved some heavy elements' by next to nothing, and Bi's in Bi₂Se₃ by over half."], "caution": "Some of these results are doubtful; see the notes after them.", "values": {"sites": {"Ba1": {"Vzz_1e21_V_per_m2": -11.0, "asymmetry": 0.42, "isotope": "137Ba", "quadrupole_coupling_size_MHz": 63.0, "highest_NQR_line_MHz": 32.4}, "Ba2": {"Vzz_1e21_V_per_m2": 7.93, "asymmetry": 0.98, "isotope": "137Ba", "quadrupole_coupling_size_MHz": 45.2, "highest_NQR_line_MHz": 26.0}, "In": {"Vzz_1e21_V_per_m2": 3.98, "asymmetry": 0.32, "Vzz_axis": "towards a neighbouring Ge", "isotope": "115In", "quadrupole_coupling_size_MHz": 74.3, "highest_NQR_line_MHz": 12.3}, "Ge1": {"Vzz_1e21_V_per_m2": -14.1, "asymmetry": 0.25, "isotope": "73Ge", "quadrupole_coupling_size_MHz": 66.9, "highest_NQR_line_MHz": 11.1}, "Ge2": {"Vzz_1e21_V_per_m2": 3.83, "asymmetry": 0.94, "isotope": "73Ge", "quadrupole_coupling_size_MHz": 18.1, "highest_NQR_line_MHz": 2.79}}}, "structure": {"cell": {"a": 4.713, "b": 13.156, "c": 16.016}, "sites": [["Ba", "4c", 0, 0.1587, 0.25], ["Ba", "8f", 0, 0.4351, 0.1067], ["In", "8f", 0, 0.2604, 0.5923], ["Ge", "4c", 0, 0.8524, 0.25], ["Ge", "8f", 0, 0.1339, 0.0481]], "relaxed_in": "r²SCAN", "starting_structure": "a calculated one from the Alexandria database"}, "ground_state": {"method": "r²SCAN", "program": "dft", "energy_above_hull_meV_per_atom": 52, "magnetic_order": "none"}, "notes_on_the_results": {"notes": ["By Löwdin's projections, In's p orbital along the axis of Vzz holds 0.61 electrons, and the two across it 0.65 each on average. These counts move charge from anions to cations, so they compare only between sites with like neighbours, and to about 0.03 electron. In our tests an imbalance of under 0.2 electron followed the gradient poorly.", "At Ba1, Ba2, Ge1 and Ge2, a coarser mesh of k-points may change the gradient by up to a quarter, or by 0.04 × 10²¹ V/m² where it is small.", "Where the asymmetry is near 1, Vzz's sign and axis say little."]}, "run_times": {"this_property": ["r²SCAN single point with electric field gradients, 2 runs (16 atoms): 11 s (225 k-points) and 19 s (450 k-points) on 16 vCPUs (AMD EPYC).", "r²SCAN single point (16 atoms, 225 k-points): 45 s on 16 vCPUs (Intel Xeon).", "Together these used 20 vCPU-minutes."]}}